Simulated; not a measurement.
{"formula": "PdAg4Zn15", "space_group": "P4/mmm", "property": "relaxed structure and formation energy", "method": {"name": "r²SCAN", "program": "dft", "known_error": "On alloys and other crystals with few anions or none in our tests, it missed measured formation enthalpies by 0.05 eV per atom and volumes by 1.5% on average. Its competing phases and elements may have used any of our builds. Put on one zero, their energies agreed within 0.13 meV per atom in nine of ten, but about one magnetic run in fifty ended in another state."}, "notes": ["A learned potential took the relaxation's first steps, and DFT finished it. No distortion of lower symmetry was looked for, except any that an order of spins or orbitals brings, so the crystal may be unstable against one.", "The hull is built from a list of measured and predicted phases of these elements, in the same method. Most of those were relaxed by a learned potential and then loosely by DFT, which in a few left the potential's cell as it was.", "In our tests the cohesive energies of 22 transition metals missed by 0.4 eV per atom on average, and a compound carries its elements' errors in proportion.", "The states at the Fermi level are averaged over about 0.1 eV.", "A label such as Ag1 counts that element's sites, in the structure's order.", "The formation energy is relative to fcc Pd (ferromagnetic in r²SCAN, unlike the real metal; the moments lower that metal by about 10 meV per Pd atom), fcc Ag and hcp Zn.", "Our list of phases has no other structure of this formula, so none was compared."], "values": {"formation_energy_eV_per_atom": -0.071, "energy_above_hull_meV_per_atom": 44, "cohesive_energy_eV_per_atom": 1.95, "band_gap_eV": 0.0, "states_at_fermi_level_per_eV_per_atom": 0.21, "unenhanced_sommerfeld_coefficient_mJ_per_K2_per_mol_of_atoms": 0.5, "density_g_per_cm3": 8.66, "volume_Å3_per_atom": 14.56, "magnetic_order": "none", "dimensions_of_bonding": 3, "is_polar": false, "nearest_neighbours_Å": {"Pd–Zn": 2.68, "Zn–Zn": 2.68, "Ag–Zn": 2.74}, "neighbours": {"Pd": "12 Zn (8 at 2.68 and 4 at 2.75 Å) [cuboctahedron]", "Ag1 and Ag2": "12 Zn at 2.74 to 2.76 Å [cuboctahedron]", "Zn1": "8 Zn at 2.68 Å and 4 Pd at 2.75 Å [cuboctahedron]", "Zn2, Zn3, Zn4 and Zn6": "8 Zn at 2.75 Å and 4 Ag at 2.74 to 2.75 Å [cuboctahedron]", "Zn5": "2 Pd at 2.68 Å, 8 Zn (2 at 2.68 and 6 at 2.75 Å) and 2 Ag at 2.76 Å [cuboctahedron]"}, "shortest_distances_of_other_pairs_Å": {"Pd–Ag": 3.81, "Ag–Ag": 3.88, "Pd–Pd": 3.89}, "lowest_mixture_of_other_formulas": [{"formula": "AgZn2", "space_group": "Fd-3m", "share_of_atoms": 0.525, "formation_energy_eV_per_atom": -0.048, "structure_is_by_analogy": true}, {"formula": "Pd2Zn11", "space_group": "I-43m", "share_of_atoms": 0.325, "formation_energy_eV_per_atom": -0.261, "structure_is_by_analogy": true}, {"formula": "AgZn5", "space_group": "P-62m", "share_of_atoms": 0.15, "formation_energy_eV_per_atom": -0.032, "structure_is_from": "OQMD"}], "energy_above_that_mixture_meV_per_atom": 44}, "structure": {"cell": {"a": 3.887, "c": 19.28}, "sites": [["Pd", "1a", 0, 0, 0], ["Ag", "2g", 0, 0, 0.1977], ["Ag", "2g", 0, 0, 0.3991], ["Zn", "1c", 0.5, 0.5, 0], ["Zn", "2e", 0, 0.5, 0.5], ["Zn", "2h", 0.5, 0.5, 0.1969], ["Zn", "2h", 0.5, 0.5, 0.3991], ["Zn", "4i", 0, 0.5, 0.0961], ["Zn", "4i", 0, 0.5, 0.2981]], "relaxed_in": "r²SCAN", "before_relaxation": {"source": "a calculated one from the Alexandria database", "space_group": "P4/mmm", "cell": {"a": 3.923, "c": 19.892}, "sites": [["Pd", "1a", 0, 0, 0], ["Ag", "2g", 0, 0, 0.197], ["Ag", "2g", 0, 0, 0.3982], ["Zn", "1c", 0.5, 0.5, 0], ["Zn", "2e", 0, 0.5, 0.5], ["Zn", "2h", 0.5, 0.5, 0.197], ["Zn", "2h", 0.5, 0.5, 0.3992], ["Zn", "4i", 0, 0.5, 0.0957], ["Zn", "4i", 0, 0.5, 0.2973]]}}, "notes_on_the_results": {"notes": ["No lower state came from starting with parallel spins."]}, "run_times": {"relaxation_and_ground_state": ["The learned potential PET-MAD, first guess at the structure, which DFT may not use (20 atoms): 10 s on 4 vCPUs (AMD EPYC).", "r²SCAN single point, 2 runs (20 atoms): 26 s (128 k-points, light settings) and 31 s (36 k-points, spin-polarised) on 4 vCPUs (Intel Xeon).", "r²SCAN single point, 3 runs (20 atoms): from 11 s (864 k-points) to 15 s (128 k-points, spin-polarised, light settings) on 16 vCPUs, summing to 41 s.", "r²SCAN relaxation (20 atoms, 128 k-points, 6 steps): 24 s on 16 vCPUs (Intel Xeon).", "r²SCAN single point with band energies (20 atoms, 144 k-points, bands at 111 k-points): 10 s on 16 vCPUs (AMD EPYC).", "Together these used 24 vCPU-minutes."]}}